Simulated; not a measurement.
{"formula": "TlY(CO3)2", "space_group": "C2/c", "property": "orbital make-up of the electronic states", "method": {"name": "r²SCAN, with Löwdin's projections of the states", "program": "our DFT code", "known_error": "In our tests on 61 crystals, our DFT code and VASP agreed within 0.05 eV on a centre and 1 point on a share nine times in ten, but another choice of orbitals often changes a share by 10 to 60% of itself, and typically moves a centre by 0.1 eV, or by 0.3 for an early metal's d and 0.7 for a metal's p."}, "notes": ["Our DFT code projects the states on free atoms' orbitals, made orthogonal by Löwdin's method, and our own script averages over energy, so counts and shares are approximate.", "A shell's centre is the mean energy of the middle 80% of its filled states, over all its element's atoms, and its marks are the means around their 10% and 90% points. Its count includes its share of the bonds, so a formally empty shell has one too.", "What a shell has below the lowest energy that is counted, as in the 2s bands of N, O and F, is left out, so its count can be short.", "Energies are from the valence-band top, and states are counted down to −12 eV, or −17 for Tl 6s. A shell may have gaps between its marks, so its centre is a mean and needn't be a level. Weight in a distant band can pull a mark far out, and the centre too.", "The shares of the highest filled and the lowest empty state are means over any states that are degenerate with them. Those within 0.3 eV can differ, since a flatter band nearby can outweigh that state.", "The rest of the states lies in shells that aren't named, such as most elements' outer s, or in no orbital, as between the atoms. Most metals' empty p shells aren't projected on, so their neighbours' counts and shares take in part of that weight.", "The d shell of Y is wide enough to take in part of the neighbours' states, so its weight in the filled states can be too high.", "These states are calculated without spin–orbit coupling, which would split Tl 6p.", "The remaining notes are on the crystal's structure and ground state.", "The gap in r²SCAN is typically 20 to 30% too narrow, by our tests.", "With spin–orbit coupling a gap in r²SCAN is usually too narrow, so it needn't be nearer the real one than the gap without."], "values": {"filled_shells": {"Tl 6s": {"electrons_per_atom": 1.9, "centre_eV": -2.37, "lower_mark_eV": -4.7, "upper_mark_eV": -0.3}, "Tl 6p": {"electrons_per_atom": 0.5, "centre_eV": -3.4, "lower_mark_eV": -7.3, "upper_mark_eV": -1.4}, "Y 4d": {"electrons_per_atom": 1.1, "centre_eV": -4.16, "lower_mark_eV": -7.7, "upper_mark_eV": -1.0}, "C 2p": {"electrons_per_atom": 1.4, "centre_eV": -6.17, "lower_mark_eV": -6.8, "upper_mark_eV": -5.3}, "O 2p": {"electrons_per_atom": 4.7, "centre_eV": -3.28, "lower_mark_eV": -7.2, "upper_mark_eV": -0.7}}, "shares_within_0.3_eV_of_the_valence_band_top_percent": {"O 2p": 77, "Tl 6s": 19, "Y 4d": 2, "the rest": 2}, "shares_within_0.3_eV_of_the_conduction_band_bottom_percent": {"Tl 6p": 38, "Y 4d": 31, "C 2p": 15, "O 2p": 8, "the rest": 7}, "shares_of_the_highest_filled_state_percent": {"O 2p": 72, "Tl 6s": 25, "Y 4d": 2, "the rest": 1}, "shares_of_the_lowest_empty_state_percent": {"Y 4d": 62, "C 2p": 30, "O 2p": 6, "the rest": 1}}, "structure": {"cell": {"a": 8.8, "b": 9.305, "c": 7.059, "beta": 111.1}, "sites": [["Tl", "4e", 0, 0.1053, 0.25], ["Y", "4e", 0, 0.5973, 0.25], ["C", "8f", 0.2254, 0.3757, 0.2478], ["O", "8f", 0.0828, 0.3795, 0.1019], ["O", "8f", 0.1719, 0.2218, 0.7404], ["O", "8f", 0.2469, 0.023, 0.6201]], "relaxed_in": "r²SCAN", "starting_structure": "a calculated one from the Alexandria database"}, "ground_state": {"method": "r²SCAN", "program": "our DFT code", "energy_above_hull_meV_per_atom": 0, "magnetic_order": "none"}, "run_times": {"this_property": ["Our DFT code, r²SCAN single point with density of states (20 atoms, 4×4×4 k-mesh, 9×9×9 k-mesh for the density of states): 23 s on 16 vCPUs (AMD EPYC)."]}}